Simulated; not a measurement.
{"formula": "CrF4", "space_group": "P2_1/c", "property": "refractive index and optical absorption", "method": {"name": "r²SCAN+U+rVV10 by independent particles, moved to HSE06's gap, without excitons, local fields, phonons or spin–orbit coupling", "program": "dft", "known_error": "We have no test on magnets, and in our tests on 54 other crystals with direct gaps over 1.2 eV, it missed the refractive index measured below the gap by 3% on average."}, "notes": ["The onsets share the error of HSE06's gap. In our tests on 44 magnetic insulators of 3d metals, HSE06 missed the measured gap, mostly an edge of absorption, by 0.7 eV on average, and was usually too wide.", "The remaining notes are on the crystal's structure and ground state.", "In our tests on five chlorides and bromides, the gap in r²SCAN with a U was up to 1.5 eV too narrow. We have tested no fluoride, whose gap may be several eV too narrow.", "r²SCAN+U+rVV10 can choose the wrong magnetic order, or give one to a crystal that really has none."], "caution": "Some of these results are doubtful; see the notes after them.", "values": {"refractive_index_at_long_wavelengths": 1.78, "electronic_permittivity": 3.16, "refractive_index_at_589_nm": 1.84, "refractive_index_at_589_nm_by_polarisation": {"at 9° from c": 1.67, "along b": 1.77, "nearly perpendicular to the bc plane": 2.05}, "birefringence_at_long_wavelengths": 0.325, "birefringence_at_589_nm": 0.377, "abbe_number": null, "onset_of_direct_absorption_at_1_per_μm_eV": 2.85, "onset_above_band_gap_eV": 0.16, "onset_of_direct_absorption_at_10_per_μm_eV": 4.54, "direct_absorption_at_589_nm_per_μm": 0, "efficiency_of_an_ideal_solar_cell_0.5_μm_thick_by_direct_absorption_percent": 4.8}, "structure": {"cell": {"a": 5.166, "b": 4.771, "c": 5.232, "beta": 116.81}, "sites": [["Cr", "2a", 0, 0, 0], ["F", "4e", 0.1148, 0.1883, 0.358], ["F", "4e", 0.3451, 0.6396, 0.6249]], "relaxed_in": "r²SCAN+U+rVV10 (U = 1 eV on Cr)", "starting_structure": "a calculated one from the Open Quantum Materials Database"}, "ground_state": {"method": "r²SCAN+U+rVV10", "program": "dft", "energy_above_hull_meV_per_atom": 40, "magnetic_order": "ferromagnetic", "kind_of_order_is_decided_in_this_method": false}, "notes_on_the_results": {"notes": ["Every transition is moved up by 1.91 eV, which makes the least direct gap 2.70 eV, as in HSE06. That is also its band gap.", "The transition across r²SCAN+U+rVV10's least direct gap, at Γ, is forbidden or nearly so: its Kane energy 2|p|²/m is under 0.01 eV. No transition at that point up to 3.0 eV higher has a mean Kane energy of 1 eV.", "Some polarisation reaches 1 per μm at 2.79 eV, and at 2.89 eV all of them do, a spread of 0.10 eV. The first polarisation lies along b and the last perpendicular to the ab plane, 90° apart.", "Up to 10 eV, the mean ε₂, smoothed by 0.1 eV, has peaks of 0.47 at 3.0 eV, 3.5 at 4.8 eV, 3.2 at 7.7 eV and 3.4 at 9.3 eV.", "The mean index rises by 0.0581 from 656 to 486 nm, for an Abbe number of 14.4, which doesn't count, since the crystal absorbs at or near those wavelengths.", "Sunlight (AM1.5G) offers 4.0 mA/cm² above the band gap of 2.70 eV, of which a film 500 nm thick on a mirror, with no reflection at its front, absorbs 2.2. With only the radiative loss of a perfect absorber with that gap, a film's efficiency would be 4.8%. That is as uncertain as the absorption near the edge.", "The shift exceeds the gap that it corrects, so the strength of the absorption near the edge is uncertain. Where that absorption is strong, the index is uncertain too, even at long wavelengths. In a magnet one shift for all transitions is crude, and those within an ion's own shell, which colour many such crystals, are missing. Local fields would lower the index and the absorption most for light polarised perpendicular to its layers. In our tests on four layered semiconductors, that index less the one within the layers was 0.2 to 0.6 too high, so a large birefringence may be half the real one, and a small one many times too small or of the wrong sign.", "The remaining notes are on the crystal's structure and ground state.", "The crystal lies 40 meV per atom above another structure of this formula, a measured one (COD 1535142) in space group C2/c.", "The magnetic order is undecided, since the lowest states are too close to rank with confidence.", "The gap depends on the order: in r²SCAN+U+rVV10 and on the same k-points, another state, with opposed spins and no net moment, has a gap that is 0.10 eV wider."]}, "run_times": {"this_property": ["HSE06 single point with band energies (10 atoms, 64 k-points, bands at 1 k-point, spin-polarised): 26 s on 16 vCPUs (AMD EPYC).", "r²SCAN+U+rVV10 single point with independent-particle optics (10 atoms, 336 k-points, 82 bands, k·p interpolation between the k-points, spin-polarised): 39 s on 16 vCPUs (AMD EPYC).", "r²SCAN+U+rVV10 single point with independent-particle optics (10 atoms, 336 k-points, 1 k-point for the optics, 24 empty bands, spin-polarised): 27 s on 16 vCPUs (AMD EPYC).", "Together these used 25 vCPU-minutes."]}}